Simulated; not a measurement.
{"formula": "KLaPdO3", "space_group": "C2/m", "property": "elastic stiffness", "method": {"name": "r²SCAN, from the stresses under strains of about 1% with the atoms relaxed, at 0 K", "program": "dft", "known_error": "In our tests of r²SCAN on semiconductors and insulators without moments, the bulk modulus was typically 6% from the measured one (167 crystals), and the shear modulus 4%, mostly too high (57)."}, "notes": ["The constants are the independent ones, in Voigt's notation, with x along a and y in the plane of a and b.", "The first three moduli are a polycrystal's, as Hill's means of Reuss's and Voigt's bounds, and they give the sound speeds and the Debye temperature. The hydrostatic bulk modulus is a single crystal's, in the limit of zero pressure. The minimum conductivity is Cahill's estimate of what vibrations alone would carry in the same solid fully disordered, at high temperature, and isn't the crystal's.", "An elastically stable crystal can still have unstable vibrations."], "caution": "The crystal's structure or ground state is in some doubt; see the notes after the results.", "structure": {"cell": {"a": 13.437, "b": 3.987, "c": 7.455, "beta": 105.69}, "sites": [["K", "4i", 0.1415, 0, 0.0654], ["La", "4i", 0.1504, 0, 0.5843], ["Pd", "4i", 0.4935, 0, 0.728], ["O", "4i", 0.0069, 0, 0.3028], ["O", "4i", 0.3338, 0, 0.6375], ["O", "4i", 0.3492, 0, 0.2132]], "relaxed_in": "r²SCAN", "starting_structure": "a measured one from the Crystallography Open Database"}, "values": {"bulk_modulus_GPa": 78.5, "shear_modulus_GPa": 42.9, "young_modulus_GPa": 109, "poisson_ratio": 0.27, "elastically_stable": true, "elastic_constants_GPa": {"C11": 198, "C12": 62.4, "C13": 39.0, "C22": 250, "C23": 35.0, "C33": 80.9, "C44": 25.2, "C55": 29.0, "C66": 56.4, "C15": 13.7, "C25": 4.4, "C35": -0.2, "C46": 2.9}, "density_g_per_cm3": 5.74, "hydrostatic_bulk_modulus_GPa": 67.8, "bulk_modulus_bounds_GPa": [67.8, 89.1], "shear_modulus_bounds_GPa": [37.5, 48.3], "universal_anisotropy_index": 1.8, "bulk_over_shear_modulus": 1.83, "young_moduli_along_x_y_z_GPa": [165, 224, 70.7], "linear_compressibilities_along_x_y_z_per_TPa": [2.5, 1.96, 10.3], "longitudinal_sound_speed_km_per_s": 4.86, "transverse_sound_speed_km_per_s": 2.73, "mean_sound_speed_km_per_s": 3.04, "debye_temperature_K": 359, "minimum_lattice_thermal_conductivity_W_per_m_K": 0.9}, "ground_state": {"method": "r²SCAN", "program": "dft", "energy_above_hull_meV_per_atom": 0, "magnetic_order": "none"}, "notes_on_the_results": {"notes": ["The remaining notes are on the crystal's structure and ground state.", "In our tests on compounds of Rh, Ir, Pd, Pt or Au with oxygen or a halogen, so narrow a gap in r²SCAN was typically 45 to 65% narrower than HSE06's, which may itself be too wide."]}, "run_times": {"this_property": ["r²SCAN relaxation in a fixed cell for the elastic constants, 9 runs (12 atoms, 288 k-points): from 14 s (2 steps) to 48 s (5 steps) on 16 vCPUs (AMD EPYC), summing to 4.5 min."]}}